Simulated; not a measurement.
{"formula": "K3MnU2Se6", "space_group": "C2/m", "property": "magnetic ground state among collinear orders", "method": {"name": "r²SCAN+rVV10", "program": "dft", "known_error": "On compounds of Ce, Yb and the actinides in our tests, it told rightly whether a magnet has a net moment or is an antiferromagnet in 29 of 41, and gave moments to 30 of 43 that have no magnetic order. Its competing phases and elements may have used any of our builds. Put on one zero, their energies agreed within 0.13 meV per atom in nine of ten, but about one magnetic run in fifty ended in another state."}, "notes": ["The moments are spins alone, and a site's is that within a sphere whose radius is about 0.4 of its atom's shortest bond.", "A label such as Se1 counts that element's sites, in the structure's order.", "The values with spin–orbit coupling rest on a further run, with no atom moved and the spins started along c. All the others leave it out. A small change in an actinide's spin doesn't show that the coupling matters little.", "A partly filled 5f shell has several states in r²SCAN, and a calculation can end in one that is up to 0.1 eV per atom above the lowest, with another gap and another ranking of the magnetic orders.", "The moments on uranium are the spins alone, without the orbital moment, which opposes the spin and is usually as large or larger. The real moments on uranium, and their order, may be quite different, or they may vanish.", "r²SCAN puts the filled 5f levels of uranium too high and the empty ones too low, so the real gap may be much wider than r²SCAN's."], "caution": "Some of these results are doubtful; see the notes after them.", "values": {"magnetic_order": "antiferromagnetic", "kind_of_order_is_decided_in_this_method": true, "net_moment_μB_per_formula_unit": 0.0, "site_moments_μB": {"Mn": [4.51, -4.51], "U": [2.35, -2.35], "Se1": [0.07, -0.07, 0.03, -0.03]}, "with_spin_orbit": {"sizes_of_spin_moments_μB": {"Mn": 4.51, "U": 2.21}}, "without_it_on_the_same_k_points": {"sizes_of_spin_moments_μB": {"Mn": 4.51, "U": 2.35}}, "list_of_orders": [{"order": "the ground state's order (spins opposed in none of the Mn–U pairs at 4.12 Å, 1/3 of the U–U pairs at 4.18 Å and none at 7.92 Å)", "energy_meV_per_magnetic_atom": -11.1}, {"order": "spins opposed in all of the Mn–U pairs at 4.12 Å, none of the U–U pairs at 4.18 Å and all at 7.92 Å", "energy_meV_per_magnetic_atom": -1.2}, {"order": "spins opposed in none of the Mn–U pairs at 4.12 Å, none of the U–U pairs at 4.18 Å and all at 7.92 Å", "energy_meV_per_magnetic_atom": -0.5}, {"order": "Mn opposed to U (spins opposed in all of the Mn–U pairs at 4.12 Å, none of the U–U pairs at 4.18 Å and none at 7.92 Å)", "energy_meV_per_magnetic_atom": -0.5}, {"order": "parallel spins", "energy_meV_per_magnetic_atom": 0}]}, "structure": {"cell": {"a": 7.293, "b": 12.423, "c": 7.926, "beta": 107.7}, "sites": [["K", "2a", 0, 0, 0], ["K", "4g", 0, 0.3338, 0], ["Mn", "2d", 0, 0.5, 0.5], ["U", "4h", 0, 0.168, 0.5], ["Se", "4i", 0.2433, 0, 0.7025], ["Se", "8j", 0.2298, 0.3373, 0.7073]], "relaxed_in": "r²SCAN+rVV10", "starting_structure": "a calculated one from the Alexandria database"}, "ground_state": {"method": "r²SCAN+rVV10", "program": "dft", "energy_above_hull_meV_per_atom": 17}, "notes_on_the_results": {"notes": ["By their coarse meshes of k-points, the list's energies can be several meV off.", "Spins are parallel out to 4.12 Å, and opposed in 1/3 of the U–U pairs at 4.18 Å and in half of the Mn–U pairs at 4.20 Å.", "This is the lowest state found from 12 collinear starts. The list's distances and energies, per Mn or U atom, are from rougher runs with fewer k-points, on the structure relaxed from parallel spins. With the full k-points, and relaxed only where that promised a gain, this state lies 11.2 meV per Mn or U atom below parallel spins. Relaxing this order promised next to no gain, so its structure is the one to which the parallel start relaxed. The list leaves out further states, from +3.3 up. In the list, the state at −1.2 is a metal.", "The ground state's band edges weren't searched for again with spin–orbit coupling, so its gap with that may be too wide."]}}